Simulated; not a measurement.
{"property": "adsorption energy", "adsorbate": "MeSH", "adsorbate_name": "methanethiol", "adsorbate_formula": "CH4S", "surface": "bare Ru(0001)", "series": ["Adsorption of H2S and the thiols, RSH, on bare Ru(0001), changing the group R", "Adsorption of MeSH on the close-packed faces of bare metals, changing the metal", "Adsorption of MeSH on the metals, nitrides and oxides that meet in selective deposition, changing the surface", "Adsorption of MeSH on Ru(0001), changing how the surface is ended"], "definition": "The energy of the slab with one adsorbate, less those of the relaxed clean slab and the free adsorbate, so that a negative one means binding. It has no zero-point, thermal or spin–orbit term.", "method": "Plane-wave PAW DFT, with a dipole correction and Gaussian smearing of 0.2 eV, extrapolated to none. r²SCAN+rVV10 relaxed the slabs at a cutoff of 570 eV with a shifted 2×2 mesh, and their energies are single points with a shifted 3×3 mesh. rev-vdW-DF2, vdW-DF2 and RPBE each relaxed the lowest structure and its references again, with no search of its own (so a looser form may be lower in it) and with the slab scaled to its own lattice, at 510 eV (570 for vdW-DF2). The free adsorbate is in a box, at Γ with 0.01 eV of smearing. The DFT code's cutoffs are the middle of a smooth edge, and its single points have its search for lower electronic states. The slab's runs have no spin.", "slab": "The slab was cut from the bulk crystal, with 4 atomic layers. The lowest 2 are held at the bulk's places. Its cell has 64 Ru, and one adsorbate on one side, which is 0.99 per nm².", "search": "The learned potential PET-MAD with D3 and another learned potential proposed poses from 208 starts and 48 further moves. DFT took a few steps in 12 trials, and went on to relax 4. The search was for the whole molecule, and didn't look for its reactions, whose products may lie much lower. Starts were put in contact, so a barrier may lie between the gas and a structure here.", "known_errors": "Against 16 measured energies of NH₃ and small organic molecules on Cu, Ag, Au and Pt, r²SCAN+rVV10 failed our check. It missed them by 0.22 eV on average (31% of their mean), always binding too strongly, and changes between like cases by 0.22 eV (42%). The other methods' errors in the energies were 11% in rev-vdW-DF2, 34% in vdW-DF2 and 55% in RPBE (4 cases). Against the RPA on its own structures, on Cu, Ru, Mo and TiN, r²SCAN+rVV10 bound molecules more strongly by 0.42 eV on average (44%, in 38 cases), and atoms and radicals by 0.45 eV (12%, in 17). rev-vdW-DF2 did so by 21% and 13%. In 70 random cases, two searches that were at least as thorough as this one differed by over 0.05 eV in five (by up to 1.2 eV, or about 50%), and in a sixth only one of them found a minimum with the molecule whole. So a lower structure is missed in a few per cent or more. In 25 cases, 1.3 to 2 times the area moved the energy by 0.02 eV on average (1%), and 0.19 at most. On ten metallic faces two more held layers moved CO's and O's energies by 0.06 eV on average (2%), and by 0.13 at most.", "adsorption_energy_eV": {"r²SCAN+rVV10": -1.8, "rev-vdW-DF2": -1.6, "vdW-DF2": -0.84, "RPBE": -0.81}, "agreement": "The 4 functionals agree on the sign. They span 0.99 eV, or 55% of r²SCAN+rVV10's value.", "lower_product_from_another_start": {"about": "So in r²SCAN+rVV10 the whole adsorbate is at best metastable. The barrier to this wasn't calculated and may be high, and other products may lie lower.", "binding": "It is split into CH3S (bonded to the surface's Ru) and H (bonded to the surface's Ru). Within the adsorbate 1 S–H bond opened.", "energy_from_the_same_zero_eV": {"r²SCAN+rVV10": -3.22, "rev-vdW-DF2": -2.94, "vdW-DF2": -1.92, "RPBE": -2.14}}, "log10_of_the_desorption_rate_per_s": {"about": "Only an estimate, which takes the binding energy for the barrier. Its prefactor of 1e15 per second is assumed, and could be off by two or three powers of ten. Each 0.1 eV of error in the energy is about another, and r²SCAN+rVV10 mostly binds too strongly, so the true rate is probably higher, and may lie outside the range. A reaction may come first.", "150 °C": {"r²SCAN+rVV10": -6, "range_over_the_functionals": [-6, 5]}, "300 °C": {"r²SCAN+rVV10": -1, "range_over_the_functionals": [-1, 8]}}, "in_r²SCAN+rVV10": {"geometry": {"about": "A bond here is a distance within 0.4 Å of the sum of two covalent radii, or 0.3 Å with H.", "binding": "Its S is bonded to 2 Ru of the surface.", "bonds_to_the_surface": {"adsorbate S (which had bonds to 1 C and 1 H) to surface Ru": {"ang": [2.31, 2.31], "bond_index_ICOBI": [0.42, 0.42]}}, "height_of_its_lowest_S_over_the_outermost_Ru_ang": 1.92, "its_most_changed_bonds_free_and_adsorbed_ang": {"S–H": [[1.342, 1.36]], "S–C": [[1.813, 1.822]], "C–H": [[1.088, 1.092], [1.087, 1.089], [1.088, 1.089]]}, "angles_free_and_adsorbed_deg": {"at its bonded S": [[97.0], [95.9]]}, "largest_move_in_the_slab_but_for_H_ang": {"Ru": 0.07}, "shortest_distance_to_its_periodic_images_ang": 8.09}, "parts_of_the_energy_eV": {"straining_the_slab": 0.12, "straining_the_adsorbate": 0.02, "joining_the_two_in_those_shapes": -1.94}, "rVV10's_term_within_the_whole_eV": -0.36, "bader_charges_e": {"net_on_the_adsorbate's_atoms": 0.01, "at_its_closest_bonds_before_and_after": {"adsorbate S (which had bonds to 1 C and 1 H)": [0.02, -0.05], "surface Ru": [-0.06, 0.02]}}, "dipole_of_the_free_adsorbate_debye": 1.59, "work_function_clean_and_covered_eV": [5.15, 4.1], "d_band_centre_of_the_clean_site_from_the_fermi_level_eV": {"Ru": -1.59}, "vibrations": {"about": "Harmonic and unscaled. The slab is fixed but for atoms bonded to the adsorbate (unless 6.5 or more times as heavy as their partner), so some modes are partly the slab's. The zero-point change is with all of it fixed. The adsorbed list has only modes with over 12% of their kinetic energy on the adsorbate. Modes against the surface are rough, and those under 100 cm⁻¹ aren't listed.", "free_per_cm": [3139, 3135, 3045, 2685, 1483, 1469, 1348, 1098, 976, 801, 710, 241], "adsorbed_per_cm": [3142, 3109, 3005, 2468, 1437, 1431, 1313, 1072, 933, 817, 665, 550, 294, 265, 198, 177, 168, 159, 151, 149, 145, 140], "change_of_zero_point_energy_on_adsorption_eV": 0.05}, "other_relaxed_structures": [{"binding": "Its S is bonded to 2 Ru of the surface.", "closest_bonds": ["adsorbate S (which had bonds to 1 C and 1 H) to surface Ru, 2.32 Å", "adsorbate S (which had bonds to 1 C and 1 H) to surface Ru, 2.32 Å"], "energy_from_the_same_zero_eV": -1.73}, {"binding": "Its S is bonded to 1 Ru of the surface.", "closest_bonds": ["adsorbate S (which had bonds to 1 C and 1 H) to surface Ru, 2.35 Å"], "energy_from_the_same_zero_eV": -1.51}], "structure": {"about": "In Å, from the slab's nearest atom, with z along the outward normal.", "cell_ang": [[10.788, 0.0, 0.0], [-5.394, 9.343, 0.0], [0.0, 0.0, 27.0]], "adsorbate": ["C 1.37 -1.25 3.19", "S 1.36 0.00 1.86", "H 0.47 -1.12 3.79", "H 1.36 -2.23 2.69", "H 2.28 -1.14 3.77", "H 1.36 1.08 2.69"], "nearest_atoms_of_the_slab": ["Ru 0.00 0.00 0.00", "Ru 2.72 0.00 0.00", "Ru 1.36 -2.40 -0.08", "Ru 1.36 2.39 -0.07", "Ru -1.34 -2.36 -0.07", "Ru 4.07 -2.36 -0.07", "Ru 0.01 -4.68 -0.07", "Ru 2.72 -4.68 -0.07", "Ru 1.36 0.77 -2.12", "Ru -1.34 2.33 -0.07"]}}, "as_the_other_functionals_relaxed_it": {"rev-vdW-DF2": {"lattice_longer_by_percent": 0.5, "bond_from_its_S_to_Ru_ang": 2.33}, "vdW-DF2": {"lattice_longer_by_percent": 3.6, "bond_from_its_S_to_Ru_ang": 2.45}, "RPBE": {"lattice_longer_by_percent": 1.4, "bond_from_its_S_to_Ru_ang": 2.35}}, "orbital_levels_from_the_vacuum_eV": {"about": "An empty level within 1.2 eV of the vacuum is left out.", "r²SCAN+rVV10": {"free_adsorbate": {"highest_filled": -5.79}}}, "runs_below": "They are those on the slab with its adsorbate, and any that ran out of memory. The references' had like inputs, and are left out with their warnings. The first steps were stopped after six on purpose, which the DFT code can call a failure.", "run_times": ["relaxations with a learned potential, and not DFT (70 atoms): 11 s on one shared H100.", "search for poses with the learned potential PET-MAD-S 1.6.0 and D3 (70 atoms): 638 s on 16 vCPUs (AMD EPYC).", "r²SCAN+rVV10 first steps from several poses in the DFT code, 4 runs (70 atoms): 471 to 1,043 s each on 8 vCPUs (AMD EPYC).", "r²SCAN+rVV10 relaxation, 2 runs (70 atoms): 107 to 506 s each on 8 vCPUs (AMD EPYC).", "r²SCAN+rVV10 forces at displaced structures, for vibrations, in the DFT code (70 atoms): 4,053 s on 8 vCPUs (AMD EPYC).", "r²SCAN+rVV10 single point, 4 runs (70 atoms): 408 to 605 s each on 8 vCPUs (AMD EPYC).", "rev-vdW-DF2 relaxation, 2 runs (70 atoms): 134 to 155 s each on 8 vCPUs (AMD EPYC).", "rev-vdW-DF2 single point, 2 runs (70 atoms): 93 to 139 s each on 8 vCPUs (AMD EPYC).", "vdW-DF2 relaxation, 2 runs (70 atoms): 145 to 210 s each on 8 vCPUs (AMD EPYC).", "vdW-DF2 single point, 2 runs (70 atoms): 126 to 139 s each on 8 vCPUs (AMD EPYC).", "RPBE relaxation, 2 runs (70 atoms): 237 to 242 s each on 8 vCPUs (AMD EPYC).", "RPBE single point, 2 runs (70 atoms): 105 to 121 s each on 8 vCPUs (AMD EPYC)."]}